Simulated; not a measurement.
{"formula": "CuMnGaO4", "space_group": "P4_122", "property": "orbital make-up of the electronic states", "method": {"name": "r²SCAN+U (U = 3 eV on Cu and 1.7 eV on Mn), with Löwdin's projections of the states", "program": "our DFT code", "known_error": "In our tests on eleven compounds of Cr to Ni, VASP's U, which acts on other orbitals than our DFT code's, gave the d states 1 to 9 points more of the valence edge, in one made the lowest empty state another band's, and moved the d states' centre up by up to 0.4 eV and the anion's p down by up to 0.6 in the five where those were compared, while another choice of orbitals often changes a share by 10 to 60% of itself."}, "notes": ["Our DFT code projects the states on free atoms' orbitals, made orthogonal by Löwdin's method, and our own script averages over energy, so counts and shares are approximate.", "A shell's centre is the mean energy of the middle 80% of its filled states, over all its element's atoms, and its marks are the means around their 10% and 90% points. Its count includes its share of the bonds, so a formally empty shell has one too.", "What a shell has below the lowest energy that is counted, as in the 2s bands of N, O and F, is left out, so its count can be short.", "Energies are from the valence-band top, and states are counted down to −12 eV, or −17 for Ga 4s. A shell may have gaps between its marks, so its centre is a mean and needn't be a level. Weight in a distant band can pull a mark far out, and the centre too.", "The U lowers the filled states of the shell that it acts on and raises the empty ones, so these figures depend on its size.", "The shares of the highest filled and the lowest empty state are means over any states that are degenerate with them. Those within 0.3 eV can differ, since a flatter band nearby can outweigh that state.", "The rest of the states lies in shells that aren't named, such as most elements' outer s, or in no orbital, as between the atoms. Most metals' empty p shells aren't projected on, so their neighbours' counts and shares take in part of that weight.", "The remaining notes are on the crystal's structure and ground state.", "In our tests on oxides, the gap in r²SCAN with a U missed measured ones by 0.5 eV on average, and was about as often too wide as too narrow.", "r²SCAN+U can choose the wrong magnetic order, or give one to a crystal that really has none."], "caution": "The crystal's structure or ground state is in some doubt; see the notes after the results.", "values": {"filled_shells": {"Cu 3d": {"electrons_per_atom": 9.7, "centre_eV": -1.32, "lower_mark_eV": -4.0, "upper_mark_eV": -0.4}, "Mn 3d": {"electrons_per_atom": 4.8, "centre_eV": -5.13, "lower_mark_eV": -7.4, "upper_mark_eV": -2.5}, "Ga 4s": {"electrons_per_atom": 0.5, "centre_eV": -7.3, "lower_mark_eV": -8.3, "upper_mark_eV": -4.1}, "Ga 4p": {"electrons_per_atom": 0.7, "centre_eV": -5.64, "lower_mark_eV": -7.1, "upper_mark_eV": -3.2}, "O 2p": {"electrons_per_atom": 5.0, "centre_eV": -4.68, "lower_mark_eV": -7.1, "upper_mark_eV": -2.2}}, "shares_within_0.3_eV_of_the_valence_band_top_percent": {"Cu 3d": 69, "O 2p": 25, "Mn 3d": 3, "the rest": 3}, "shares_within_0.3_eV_of_the_conduction_band_bottom_percent": {"Mn 3d": 42, "O 2p": 38, "Cu 3d": 12, "Ga 4p": 2, "the rest": 7}, "shares_of_the_highest_filled_state_percent": {"Cu 3d": 70, "O 2p": 28, "the rest": 2}, "shares_of_the_lowest_empty_state_percent": {"Mn 3d": 41, "O 2p": 33, "Cu 3d": 13, "Ga 4p": 3, "the rest": 10}, "other_spins_edge_below_the_valence_band_top_eV": 0.35, "other_spins_edge_above_the_conduction_band_bottom_eV": 1.26, "top_and_bottom_have_opposite_spins": false}, "structure": {"cell": {"a": 5.889, "c": 8.317}, "sites": [["Cu", "4c", 0.2502, 0.2502, 0.375], ["Mn", "4a", 0, 0.2478, 0], ["Ga", "4b", 0.5, 0.2497, 0], ["O", "8d", 0.0245, 0.2438, 0.7673], ["O", "8d", 0.2438, 0.4671, 0.9878]], "relaxed_in": "r²SCAN+U (U = 3 eV on Cu and 1.7 eV on Mn)", "starting_structure": "a calculated one from the Open Quantum Materials Database"}, "ground_state": {"method": "r²SCAN+U", "program": "our DFT code", "energy_above_hull_meV_per_atom": 36, "magnetic_order": "ferromagnetic"}, "notes_on_the_results": {"notes": ["The remaining notes are on the crystal's structure and ground state.", "The electrons with a U may settle in several states, and this is the lowest that a search found in this cell."]}, "run_times": {"this_property": ["Our DFT code, r²SCAN+U single point with density of states (28 atoms, 100 k-points, 700-point k-mesh for the density of states, spin-polarised): 2.6 min on 16 vCPUs (AMD EPYC)."]}}